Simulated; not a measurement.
{"formula": "C18H16CoN6O2S2", "space_group": "P-1", "property": "magnetic ground state among collinear orders", "method": {"name": "r²SCAN+rVV10", "program": "dft", "known_error": "On insulators without a U in our tests, it told rightly whether a magnet has a net moment or is an antiferromagnet in 124 of 135, missed measured ordered moments by 0.4 μB on average, and gave an order to 9 of 22 that really have none. Its competing phases and elements may have used any of our builds. Put on one zero, their energies agreed within 0.13 meV per atom in nine of ten, but about one magnetic run in fifty ended in another state."}, "notes": ["The moments are spins alone, and a site's is that within a sphere whose radius is about 0.4 of its atom's shortest bond.", "A label such as N3 counts that element's sites, in the structure's order.", "Without a U, the gap in r²SCAN+rVV10 of a compound with moments on an open d shell can be several times too narrow."], "caution": "Some of these results are doubtful; see the notes after them.", "values": {"magnetic_order": "ferromagnetic", "kind_of_order_is_decided_in_this_method": false, "net_moment_μB_per_formula_unit": 3.0, "magnetisation_T": 0.076, "site_moments_μB": {"Co": 2.54, "N3": 0.04}, "list_of_orders": [{"order": "spins opposed in all of the Co–Co pairs at 7.58 Å, none at 7.70 Å and all at 9.42 Å", "energy_meV_per_magnetic_atom": -0.1}, {"order": "spins opposed in all of the Co–Co pairs at 7.58 Å, all at 7.70 Å and all at 9.42 Å", "energy_meV_per_magnetic_atom": -0.1}, {"order": "spins opposed in none of the Co–Co pairs at 7.58 Å, none at 7.70 Å and all at 9.42 Å", "energy_meV_per_magnetic_atom": -0.1}, {"order": "spins opposed in all of the Co–Co pairs at 7.58 Å, none at 7.70 Å and none at 9.42 Å", "energy_meV_per_magnetic_atom": -0.1}, {"order": "parallel spins", "energy_meV_per_magnetic_atom": 0}]}, "structure": {"cell": {"a": 7.577, "b": 7.699, "c": 9.423, "alpha": 101.43, "beta": 99.26, "gamma": 117.08}, "sites": [["Co", "1a", 0, 0, 0], ["C", "2i", 0.0225, 0.853, 0.3955], ["C", "2i", 0.1729, 0.3798, 0.2931], ["C", "2i", 0.2087, 0.0483, 0.5067], ["C", "2i", 0.2201, 0.7612, 0.0546], ["C", "2i", 0.2492, 0.15, 0.7832], ["C", "2i", 0.3774, 0.721, 0.0977], ["C", "2i", 0.4012, 0.9188, 0.7756], ["C", "2i", 0.428, 0.115, 0.8161], ["C", "2i", 0.4318, 0.1067, 0.1761], ["O", "2i", 0.1963, 0.2122, 0.8929], ["N", "2i", 0.0946, 0.2348, 0.1847], ["N", "2i", 0.1532, 0.1149, 0.6403], ["N", "2i", 0.2454, 0.9501, 0.0915], ["H", "2i", 0.0226, 0.2734, 0.5559], ["H", "2i", 0.0586, 0.8105, 0.2917], ["H", "2i", 0.0677, 0.6409, 0.9836], ["H", "2i", 0.2517, 0.7864, 0.7108], ["H", "2i", 0.2591, 0.1717, 0.4552], ["H", "2i", 0.3367, 0.022, 0.5387], ["H", "2i", 0.3489, 0.5653, 0.062], ["H", "2i", 0.4471, 0.2574, 0.2041], ["S", "2i", 0.2797, 0.5757, 0.4429]], "relaxed_in": "r²SCAN+rVV10", "starting_structure": "a measured one from the Crystallography Open Database"}, "ground_state": {"method": "r²SCAN+rVV10", "program": "dft", "energy_above_hull_meV_per_atom": 227}, "notes_on_the_results": {"notes": ["By their coarse meshes of k-points, the list's energies can be several meV off.", "The magnetic order is undecided, since the lowest states are too close to rank with confidence. One of them has opposed spins and no net moment, and the values are for another. The spins lie 7.6 Å or more apart and hardly couple, so they would be paramagnetic at all but the lowest temperatures.", "No state is clearly lower than this one, of those found from nine collinear starts. The list's distances and energies, per Co, are from rougher runs with fewer k-points, on the structure relaxed from parallel spins. With the full k-points, and relaxed only where that promised a gain, the best other state lies 0.1 meV per Co lower. That is so slight that parallel spins are shown by convention. The list leaves out further states, from −0.1 up.", "Other spin states of Co were relaxed from the one that is given, of a net 3 μB per Co, with any net moment held. They kept its symmetry, so another distortion could lower them. The state of 1 μB lies 207 meV per Co lower. So the state of 3 μB, to which every other result here belongs, isn't the lowest."]}}